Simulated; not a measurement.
{"formula": "K3Tl3PbO8", "space_group": "R-3m", "property": "refractive index and optical absorption", "method": {"name": "r²SCAN by independent particles, moved to HSE06's gap, without excitons, local fields, phonons or spin–orbit coupling", "program": "dft", "known_error": "In our tests on 54 crystals with direct gaps over 1.2 eV, it missed the refractive index measured below the gap by 3% on average, while Abbe numbers were about a quarter too high, and absorption near the edge was often only half the measured."}, "notes": ["If p, d or f levels of Tl and Pb form a band edge, spin–orbit coupling mixes them, which can brighten a weak or forbidden transition, though not one that parity forbids, and can shrink the spread between polarisations.", "The onsets share the error of HSE06's gap. In our tests on 150 semiconductors to which it gave 1 to 4 eV, HSE06 missed the measured gap by 0.3 eV on average, and was up to about 1 eV too narrow in ionic ones.", "The remaining notes are on the crystal's structure and ground state.", "The gap in r²SCAN is typically 20 to 30% too narrow, by our tests."], "structure": {"cell": {"a": 6.807, "c": 18.736}, "sites": [["K", "9d", 0.5, 0, 0.5], ["Tl", "9e", 0.5, 0, 0], ["Pb", "3a", 0, 0, 0], ["O", "6c", 0, 0, 0.2703], ["O", "18h", 0.1591, 0.8409, 0.0621]], "relaxed_in": "r²SCAN", "starting_structure": "a calculated one from the Alexandria database"}, "values": {"refractive_index_at_long_wavelengths": 2.05, "electronic_permittivity": 4.2, "refractive_index_at_589_nm": 2.16, "refractive_index_at_589_nm_by_polarisation": {"across c": 2.22, "along c": 2.04}, "birefringence_at_long_wavelengths": 0.147, "birefringence_at_589_nm": 0.172, "abbe_number": null, "onset_of_direct_absorption_at_1_per_μm_eV": 2.85, "onset_above_band_gap_eV": 0.68, "onset_of_direct_absorption_at_10_per_μm_eV": 3.37, "direct_absorption_at_589_nm_per_μm": 0, "efficiency_of_an_ideal_solar_cell_0.5_μm_thick_by_direct_absorption_percent": 7.8}, "ground_state": {"method": "r²SCAN", "program": "dft", "energy_above_hull_meV_per_atom": 0, "magnetic_order": "none"}, "notes_on_the_results": {"notes": ["Every transition is moved up by 0.81 eV, which makes the least direct gap 2.27 eV, as in HSE06. The band gap in HSE06 is 2.18 eV, and without phonons nothing is absorbed between the two.", "The transition across r²SCAN's least direct gap, at Γ, is forbidden or nearly so: its Kane energy 2|p|²/m is under 0.01 eV. The first transition at that point whose mean Kane energy is 1 eV or more lies 0.65 eV higher.", "Direct absorption that is under 1 per μm, but can still matter in a thick piece, begins at the least direct gap of 2.27 eV.", "Some polarisation reaches 1 per μm at 2.70 eV, and at 2.91 eV all of them do, a spread of 0.21 eV. By axis, it is first reached at 2.70 eV across c and 2.91 eV along c.", "Up to 9 eV, the mean ε₂, smoothed by 0.1 eV, has peaks of 2.9 at 4.1 eV, 4.4 at 6.8 eV and 5.2 at 8.1 eV.", "The mean index rises by 0.1120 from 656 to 486 nm, for an Abbe number of 10.4, which doesn't count, since the crystal absorbs at or near those wavelengths.", "Sunlight (AM1.5G) offers 11.1 mA/cm² above the band gap of 2.18 eV, of which a film 500 nm thick on a mirror, with no reflection at its front, absorbs 4.6 by direct transitions. With only the radiative loss of a perfect absorber with that gap, a film's efficiency would be 7.8%."]}, "run_times": {"this_property": ["HSE06 single point (15 atoms, 4×4×4 k-mesh): 38 s on 16 vCPUs (Intel Xeon).", "r²SCAN single point with independent-particle optics (15 atoms, 4×4×4 k-mesh, 115 bands, k·p interpolation between the k-points): 64 s on 4 vCPUs (Intel Xeon).", "r²SCAN single point with independent-particle optics (15 atoms, 4×4×4 k-mesh, 1 k-point for the optics, 21 empty bands): 21 s on 4 vCPUs (Intel Xeon).", "Together these used 16 vCPU-minutes."]}}